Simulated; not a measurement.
{"material": "amorphous SiO₂/largely crystalline HfO₂ with an oxide layer of 75% Sr and 25% Zr", "family": "dipole layers between amorphous silica and largely crystalline hafnia", "design": {"dopant": "Sr", "codopant": "Zr", "share": 25}, "added_cations_1e14_per_cm2": {"Sr": 5.44, "Zr": 1.81}, "method": "Learned potentials made this structure. NEP89 quenched the two films, and PET-MAD relaxed them, and then, with every mass set to 25 u, melted the middle of the stack at 5000 K, held it at 3200 K for 4.5 ps, cooled it to 1400 K in 9 ps and then to 100 K, and relaxed it. r²SCAN at 500 eV (PAW, Γ point, dipole correction) then relaxed it for up to 12 steps, towards 0.12 eV/Å. Atoms tagged 0 stayed where the potentials put them, and those tagged 2 moved as one body. The undoped stacks' and crystalline oxides' values were calculated beforehand in the DFT code, with the same PAW files. A threshold shift is the vacuum step of a blank, which is the same stack with a layer of HfO₂, less this stack's.", "check_against_measurements": "This method missed its check: for six elements, differences between mean shifts were 0.32 V off, where 0.25 was allowed and predicting no change gives 0.44. That supports a large change's direction, and not its size. The other quantities are unchecked. Measured with Sr alone, in other stacks: the most negative of five caps of unknown dose (Kirsch et al., Applied Physics Letters, 2008), whose shifts were 0.25 to 0.6 V in size (Sivasubramani et al., VLSI Symposium 2007). No measured shift was compared for Zr.", "limits": "There is no silicon channel, gate metal or fixed charge, and the layer was put at the interface by hand. The potentials have no explicit long-range electrostatics. PET-MAD's energies favour large dipoles more than r²SCAN's do, so it probably exaggerates differences between layers. The slab's free faces can set its gap. The melt's height is fixed by an assumed volume for each oxide, which the added thickness mostly repeats.", "note": "This is one small glass. Its step scatters from glass to glass by 0.6 to 1.2 V, depending on the layer, so only the mean of many is a prediction. A state's shares are as the DFT code divides it among the atoms, and another division would give other shares.", "zero_of_the_shifts": "The blank only adds HfO₂ to HfO₂, which should shift nothing, yet its vacuum step lies 0.26 ± 0.05 V from that of the stack with no layer, for an unknown cause. So the zero of these shifts is unsure by about that much, and those from the blank were mostly more negative than the measured ones.", "threshold_shift_of_all_cells_V": {"mean": -1.057, "standard_error": 0.075, "cells": 128, "mean_from_the_stack_with_no_layer": -0.793}, "r2SCAN": {"vacuum_step_hafnia_less_silica_eV": 1.099, "slab_gap_eV": 2.893, "highest_filled_state_shares": {"O": 0.95, "Si": 0.0, "Hf": 0.05, "Sr": 0.0, "Zr": 0.0}, "lowest_empty_state_shares": {"O": 0.66, "Si": 0.3, "Hf": 0.0, "Sr": 0.03, "Zr": 0.0}, "threshold_shift_V": -2.801, "largest_force_left_eV_per_angstrom": 0.087, "dopants": {"Sr": {"effective_coordination_number": 4.94, "oxygen_bond_angstrom": 2.47, "share_of_its_oxygens_on_Si": 0.57, "share_of_its_oxygens_on_Hf": 0.46}, "Zr": {"effective_coordination_number": 4.93, "oxygen_bond_angstrom": 2.065, "share_of_its_oxygens_on_Si": 0.45, "share_of_its_oxygens_on_Hf": 0.45}}, "Si_O_Si_bridges": 41, "oxygens_on_one_Si": 13, "O_O_bonds": 0}, "structure_from_the_learned_potentials": {"cell_angstrom": [10.5, 10.5, 29.0], "elements": "O O O O O Si Si Si Si O Si Si O O O O O O O O Si Si O O Si Si O O O O Si O O Si Si O O Si O O Si Si Si Si O Si O O O O O O Si Si O O O Si O O O O O Si O O O O O Si O O Hf O Hf Hf Hf Hf O O O O O O O O O O O Hf O O O O O O O O O O O O O O Hf Hf Hf O O O O O Hf Hf Hf O O O O O Hf Hf Hf Hf Hf Hf O Hf O Hf Hf O O O O O Hf Hf O O Hf O O O Sr Sr O O O O O O Zr O O Sr Sr O Zr Sr Sr O", "tags": "011010011110010011100101011000111100001111111011100001110000000000111001221111211121211221222121121212211212212121211212122122221122111121222112111111111111111111", "positions_angstrom": [[1.5, 6.109, 8.599], [2.664, 3.302, 14.508], [10.059, 9.934, 11.825], [9.453, 1.032, 5.272], [10.105, 7.355, 12.554], [4.208, 8.184, 6.277], [9.647, 2.476, 6.067], [0.789, 7.116, 13.712], [9.825, 8.379, 11.335], [4.513, 8.484, 13.808], [7.973, 4.973, 9.415], [3.072, 6.487, 8.466], [7.533, 4.379, 7.968], [1.377, 5.518, 13.543], [8.498, 3.562, 5.654], [2.8, 2.696, 7.591], [2.304, 1.75, 9.88], [2.313, 3.622, 11.892], [6.004, 7.72, 11.827], [9.347, 2.106, 7.63], [7.524, 4.675, 6.382], [2.687, 4.46, 13.361], [7.769, 8.031, 7.711], [4.405, 10.134, 11.263], [6.704, 9.218, 7.741], [0.069, 6.721, 8.926], [0.18, 7.278, 15.177], [3.265, 4.152, 5.507], [8.193, 6.123, 5.998], [9.105, 8.671, 5.471], [1.856, 2.116, 11.397], [8.307, 1.622, 12.002], [9.216, 0.613, 9.75], [7.085, 2.48, 11.288], [9.963, 10.041, 5.784], [0.976, 9.902, 5.264], [5.645, 8.907, 6.556], [2.952, 1.328, 8.456], [2.309, 1.0, 12.402], [5.402, 1.329, 14.358], [6.831, 7.776, 10.472], [6.041, 8.141, 13.458], [9.574, 0.902, 11.288], [6.459, 0.222, 14.88], [9.463, 5.61, 9.431], [2.338, 2.895, 6.035], [0.209, 2.064, 11.477], [3.657, 6.657, 9.92], [6.919, 6.234, 9.863], [3.351, 7.867, 7.63], [0.69, 3.065, 5.902], [9.98, 10.101, 7.406], [4.397, 5.188, 6.145], [5.242, 0.18, 10.056], [6.121, 9.091, 9.396], [6.85, 9.57, 13.715], [5.934, 4.643, 5.942], [2.359, 10.478, 5.879], [3.961, 5.355, 7.713], [3.424, 9.337, 5.457], [2.252, 0.192, 7.511], [2.692, 1.472, 5.284], [4.458, 0.77, 8.72], [8.807, 7.499, 6.604], [10.143, 7.243, 7.467], [4.354, 6.725, 5.53], [8.29, 8.339, 10.784], [7.821, 3.675, 10.361], [6.063, 3.282, 12.163], [9.003, 0.622, 8.187], [7.481, 0.161, 7.758], [0.186, 7.908, 10.037], [3.952, 4.949, 23.307], [5.102, 3.198, 23.732], [8.254, 8.376, 19.556], [5.456, 3.378, 18.183], [3.881, 1.904, 15.561], [0.233, 10.2, 18.544], [10.352, 3.208, 23.736], [1.566, 10.169, 20.121], [9.201, 6.582, 19.454], [1.489, 4.656, 18.023], [2.66, 3.206, 23.683], [8.239, 3.58, 14.789], [5.422, 4.95, 21.918], [9.389, 3.13, 19.931], [4.037, 3.147, 19.59], [5.421, 8.451, 21.915], [10.348, 10.207, 23.731], [5.572, 10.172, 18.206], [7.907, 10.206, 23.681], [7.949, 8.455, 21.724], [5.423, 1.453, 21.913], [9.071, 4.147, 17.72], [2.657, 10.203, 23.678], [6.777, 10.254, 19.915], [4.085, 10.251, 19.639], [2.701, 1.458, 21.723], [9.426, 1.29, 18.064], [2.699, 8.457, 21.719], [6.812, 1.659, 17.966], [5.099, 10.202, 23.728], [5.097, 6.7, 23.73], [1.568, 3.157, 20.085], [5.488, 6.708, 18.61], [1.287, 10.208, 22.205], [2.923, 1.442, 19.555], [7.95, 4.954, 21.726], [10.348, 6.704, 23.732], [4.079, 6.756, 20.006], [7.905, 6.708, 23.681], [9.467, 8.771, 17.84], [6.541, 3.202, 22.206], [8.119, 1.458, 19.642], [1.291, 3.208, 22.207], [6.845, 8.346, 18.068], [4.04, 5.234, 13.163], [7.952, 1.457, 21.725], [4.15, 1.334, 17.557], [7.909, 3.205, 23.683], [2.79, 4.987, 19.554], [3.95, 8.451, 23.304], [9.2, 8.455, 23.309], [8.198, 4.825, 19.538], [6.537, 6.702, 22.207], [9.203, 4.954, 23.31], [2.656, 6.707, 23.674], [3.955, 1.452, 23.307], [1.6, 6.728, 19.973], [0.284, 3.077, 18.332], [6.538, 10.203, 22.206], [0.172, 8.457, 21.919], [4.341, 8.36, 17.997], [6.778, 3.201, 20.023], [1.492, 1.363, 18.141], [6.793, 6.726, 20.136], [9.204, 1.457, 23.31], [2.882, 8.435, 19.595], [0.173, 1.46, 21.92], [2.701, 4.952, 21.721], [1.286, 6.706, 22.203], [6.698, 5.044, 18.116], [5.177, 3.337, 16.169], [0.171, 4.956, 21.917], [8.281, 8.492, 15.768], [4.644, 4.886, 10.891], [6.37, 1.297, 10.353], [1.676, 8.75, 17.949], [4.205, 5.176, 18.048], [5.765, 9.925, 16.129], [10.44, 2.605, 16.137], [1.899, 8.272, 13.386], [3.173, 9.813, 13.026], [9.333, 10.15, 20.006], [7.924, 0.693, 15.382], [10.387, 3.374, 13.951], [0.273, 6.662, 17.663], [3.01, 0.138, 14.839], [8.49, 2.489, 16.374], [3.133, 8.535, 15.972], [6.152, 4.59, 14.325], [6.752, 7.024, 14.335]]}, "structure_after_r2SCAN": {"cell_angstrom": [10.5, 10.5, 29.0], "elements": "O O O O O Si Si Si Si O Si Si O O O O O O O O Si Si O O Si Si O O O O Si O O Si Si O O Si O O Si Si Si Si O Si O O O O O O Si Si O O O Si O O O O O Si O O O O O Si O O Hf O Hf Hf Hf Hf O O O O O O O O O O O Hf O O O O O O O O O O O O O O Hf Hf Hf O O O O O Hf Hf Hf O O O O O Hf Hf Hf Hf Hf Hf O Hf O Hf Hf O O O O O Hf Hf O O Hf O O O Sr Sr O O O O O O Zr O O Sr Sr O Zr Sr Sr O", "tags": "011010011110010011100101011000111100001111111011100001110000000000111001221111211121211221222121121212211212212121211212122122221122111121222112111111111111111111", "positions_angstrom": [[1.5, 6.109, 8.599], [2.391, 3.067, 14.414], [9.952, 9.867, 11.838], [9.453, 1.032, 5.272], [9.917, 7.223, 12.468], [4.208, 8.184, 6.277], [9.647, 2.476, 6.067], [0.701, 6.932, 13.496], [9.71, 8.33, 11.312], [4.361, 8.151, 13.708], [7.967, 4.951, 9.414], [3.072, 6.487, 8.466], [7.533, 4.379, 7.968], [1.214, 5.32, 13.303], [8.498, 3.562, 5.654], [2.8, 2.696, 7.591], [2.242, 1.656, 9.848], [2.36, 3.49, 11.811], [5.854, 7.462, 11.68], [9.347, 2.106, 7.63], [7.524, 4.675, 6.382], [2.535, 4.265, 13.326], [7.769, 8.031, 7.711], [4.401, 10.017, 11.215], [6.704, 9.218, 7.741], [0.059, 6.701, 8.927], [0.235, 7.054, 15.014], [3.265, 4.152, 5.507], [8.193, 6.123, 5.998], [9.105, 8.671, 5.471], [1.859, 1.994, 11.385], [8.294, 1.628, 11.986], [9.207, 0.587, 9.746], [7.043, 2.458, 11.297], [9.963, 10.041, 5.784], [0.976, 9.902, 5.264], [5.645, 8.907, 6.556], [2.952, 1.328, 8.456], [2.321, 0.862, 12.362], [4.845, 0.676, 14.011], [6.752, 7.716, 10.394], [5.879, 7.855, 13.313], [9.537, 0.848, 11.296], [6.188, -0.081, 14.568], [9.47, 5.566, 9.418], [2.338, 2.895, 6.035], [0.211, 1.962, 11.48], [3.669, 6.657, 9.906], [6.912, 6.207, 9.75], [3.351, 7.867, 7.63], [0.69, 3.065, 5.902], [9.98, 10.101, 7.406], [4.397, 5.188, 6.145], [5.218, 0.163, 10.063], [6.091, 9.055, 9.347], [6.685, 9.282, 13.44], [5.934, 4.643, 5.942], [2.359, 10.478, 5.879], [3.961, 5.355, 7.713], [3.424, 9.337, 5.457], [2.252, 0.192, 7.511], [2.692, 1.472, 5.284], [4.458, 0.77, 8.72], [8.807, 7.499, 6.604], [10.143, 7.243, 7.467], [4.354, 6.725, 5.53], [8.174, 8.324, 10.765], [7.771, 3.674, 10.379], [5.999, 3.215, 12.184], [9.003, 0.622, 8.187], [7.481, 0.161, 7.758], [0.103, 7.906, 10.017], [3.728, 4.405, 22.992], [4.878, 2.654, 23.417], [8.037, 7.868, 19.27], [5.27, 2.81, 17.954], [3.53, 1.511, 15.421], [0.031, 9.696, 18.25], [10.128, 2.664, 23.421], [1.353, 9.657, 19.808], [8.99, 6.087, 19.227], [1.358, 4.117, 17.684], [2.436, 2.662, 23.368], [8.083, 3.47, 14.717], [5.199, 4.405, 21.603], [9.163, 2.598, 19.613], [3.832, 2.621, 19.344], [5.198, 7.907, 21.601], [10.125, 9.663, 23.416], [5.343, 9.592, 17.92], [7.683, 9.661, 23.367], [7.725, 7.911, 21.409], [5.199, 0.908, 21.598], [9.01, 3.804, 17.485], [2.433, 9.659, 23.364], [6.563, 9.72, 19.567], [3.863, 9.695, 19.336], [2.477, 0.914, 21.409], [9.245, 0.791, 17.732], [2.476, 7.912, 21.404], [6.7, 1.238, 17.648], [4.875, 9.658, 23.414], [4.873, 6.156, 23.416], [1.353, 2.622, 19.762], [5.287, 6.161, 18.27], [1.064, 9.664, 21.891], [2.718, 0.91, 19.274], [7.726, 4.41, 21.412], [10.124, 6.16, 23.417], [3.872, 6.214, 19.65], [7.682, 6.164, 23.367], [9.255, 8.254, 17.578], [6.317, 2.658, 21.891], [7.939, 0.941, 19.334], [1.067, 2.664, 21.893], [6.636, 7.802, 17.746], [3.872, 5.093, 13.326], [7.728, 0.913, 21.41], [3.98, 0.878, 17.351], [7.685, 2.661, 23.368], [2.609, 4.448, 19.248], [3.726, 7.907, 22.99], [8.976, 7.91, 22.995], [7.99, 4.33, 19.247], [6.313, 6.157, 21.892], [8.979, 4.41, 22.996], [2.432, 6.162, 23.36], [3.731, 0.907, 22.992], [1.389, 6.174, 19.651], [0.115, 2.574, 18.042], [6.314, 9.659, 21.891], [-0.052, 7.912, 21.605], [4.128, 7.833, 17.642], [6.553, 2.698, 19.715], [1.325, 0.844, 17.806], [6.568, 6.164, 19.798], [8.98, 0.913, 22.996], [2.662, 7.89, 19.297], [-0.051, 0.916, 21.605], [2.477, 4.407, 21.407], [1.062, 6.161, 21.888], [6.529, 4.494, 17.738], [5.035, 2.703, 15.866], [-0.052, 4.412, 21.603], [8.055, 8.219, 15.578], [4.667, 5.026, 11.109], [6.362, 1.262, 10.353], [1.437, 8.214, 17.692], [4.039, 4.6, 17.722], [5.769, 9.56, 15.883], [10.219, 2.165, 15.85], [1.797, 8.063, 13.086], [3.153, 9.662, 13.017], [9.123, 9.651, 19.704], [7.568, 0.657, 14.892], [10.178, 3.257, 13.829], [0.03, 6.1, 17.439], [2.644, -0.286, 14.851], [8.269, 2.154, 16.144], [2.705, 7.939, 15.704], [5.97, 4.391, 14.456], [6.638, 6.744, 14.15]]}, "run_times": ["melt and quench of 2 cells with the learned potential PET-MAD, 64 runs (162 atoms): 3,407 to 6,170 s each on 4 vCPUs (AMD EPYC).", "r²SCAN relaxation, 128 runs (162 atoms): 111 to 1,262 s each on 16 vCPUs (AMD EPYC, Intel Xeon).", "HSE06 single point, 4 runs (162 atoms): 439 to 702 s each on 16 vCPUs (AMD EPYC)."]}